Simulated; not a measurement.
{"formula": "As2Se2S", "space_group": "C2/m", "property": "Raman spectrum", "method": {"name": "harmonic modes at Γ, from force constants by displacements in r²SCAN+rVV10, and Born charges and Raman tensors by perturbation theory in r²SCAN, with Placzek's formula for a powder's areas at 532 nm and 300 K, off resonance", "program": "The DFT code, with our own scripts for the modes, their symmetries and their areas", "known_error": "In our tests on 40 insulators, half of 110 measured Raman lines were met within 1.4%, and nine in ten within 7%; the line of largest area was the one that is measured strongest in 8 of 10 crystals (whose spectra we took from memory), and no efficiency was set against a measured one."}, "notes": ["Strongest means of largest area. Widths aren't calculated, and a narrow line may stand taller.", "Only a few kinds of bond are examined in naming a mode's motion, so it may also stretch others."], "caution": "Some of these results are doubtful; see the notes after them.", "structure": {"cell": {"a": 20.328, "b": 3.684, "c": 6.697, "beta": 108.7}, "sites": [["As", "4i", 0.1452, 0, 0.3189], ["As", "4i", 0.3272, 0, 0.1258], ["Se", "4i", 0.0879, 0, 0.9375], ["Se", "4i", 0.4243, 0, 0.597], ["S", "4i", 0.2545, 0, 0.7811]], "relaxed_in": "r²SCAN+rVV10", "starting_structure": "a calculated one from the Alexandria database"}, "values": {"lines_allowed_by_symmetry": 15, "strongest_line_cm-1": 164, "strongest_line_percent_of_area": 21, "strongest_line_efficiency_1e-9_per_cm_per_sr": 50000, "total_efficiency_1e-9_per_cm_per_sr": 240000, "lines": [{"frequency_cm-1": 47, "symmetry": "Ag", "area_percent_of_strongest": null, "kinetic_energy_and_motion": "Se 67%, As 29%"}, {"frequency_cm-1": 50, "symmetry": "Bg", "area_percent_of_strongest": 62, "kinetic_energy_and_motion": "As 59%, Se 40%"}, {"frequency_cm-1": 57, "symmetry": "Ag", "area_percent_of_strongest": 88, "kinetic_energy_and_motion": "As 53%, Se 46%"}, {"frequency_cm-1": 75, "symmetry": "Bg", "area_percent_of_strongest": 1, "kinetic_energy_and_motion": "As 82%, Se 18%"}, {"frequency_cm-1": 94, "symmetry": "Ag", "area_percent_of_strongest": 5, "kinetic_energy_and_motion": "Se 68%, As 31%"}, {"frequency_cm-1": 114, "symmetry": "Ag", "area_percent_of_strongest": 9, "kinetic_energy_and_motion": "Se 54%, As 46%"}, {"frequency_cm-1": 122, "symmetry": "Bg", "area_percent_of_strongest": "<1", "kinetic_energy_and_motion": "Se 81%; stretches As–Se"}, {"frequency_cm-1": 133, "symmetry": "Ag", "area_percent_of_strongest": 10, "kinetic_energy_and_motion": "As 61%, Se 27%"}, {"frequency_cm-1": 164, "symmetry": "Ag", "area_percent_of_strongest": 35, "kinetic_energy_and_motion": "S 45%, As 31%, Se 24%; stretches As–S and As–Se"}, {"frequency_cm-1": 164, "symmetry": "Bg", "area_percent_of_strongest": 100, "kinetic_energy_and_motion": "Se 54%, As 46%; stretches As–Se"}, {"frequency_cm-1": 195, "symmetry": "Bg", "area_percent_of_strongest": 4, "kinetic_energy_and_motion": "S 88%"}, {"frequency_cm-1": 217, "symmetry": "Ag", "area_percent_of_strongest": 14, "kinetic_energy_and_motion": "S 45%, Se 29%, As 26%; stretches As–Se"}, {"frequency_cm-1": 242, "symmetry": "Ag", "area_percent_of_strongest": 10, "kinetic_energy_and_motion": "As 55%, Se 41%; stretches As–Se"}, {"frequency_cm-1": 252, "symmetry": "Ag", "area_percent_of_strongest": 92, "kinetic_energy_and_motion": "As 40%, Se 38%, S 22%; stretches As–Se"}, {"frequency_cm-1": 304, "symmetry": "Ag", "area_percent_of_strongest": 39, "kinetic_energy_and_motion": "S 66%, As 28%; stretches As–S"}], "optical_modes_by_where_symmetry_allows_them": {"Raman": "10Ag + 5Bg", "infrared": "4Au + 8Bu"}, "mean_electronic_permittivity": 13.91}, "ground_state": {"method": "r²SCAN+rVV10", "program": "dft", "energy_above_hull_meV_per_atom": 39, "magnetic_order": "none"}, "notes_on_the_results": {"notes": ["Its lines under 50 cm⁻¹ aren't counted among the strongest, in the shares or in the efficiencies. They lie close to the laser's own line, and their areas go nearly as the inverse square of an unsure frequency. As calculated, and in percent of the strongest line above 50 cm⁻¹, the area is 217 at 47 cm⁻¹.", "The line at 252 cm⁻¹ is 92% as strong as the strongest, so a small error could make them change places.", "A spectrum might not resolve the strongest and the line at 164.2 cm⁻¹. As one line, they would have an efficiency of 67818 × 10⁻⁹ per cm and steradian, but only vibrations that symmetry makes equal count as one line here.", "In the vibration at 164 cm⁻¹, with the largest move of an atom taken as 0.1 Å, the first-order changes of length include −0.14 to +0.14 Å for As–Se (2.44 to 2.65 Å long, and changing most at 2.49).", "For the three strongest lines above 50 cm⁻¹, the sites with at least 15% of the kinetic energy are: Se2 (51%) and As1 (44%) in the Bg line at 164 cm⁻¹; As1 (30%), S (22%), Se2 (20%) and Se1 (18%) in the Ag line at 252 cm⁻¹; As1 (37%), Se2 (28%), Se1 (18%) and As2 (16%) in the Ag line at 57 cm⁻¹. An element's sites are numbered in the structure's order.", "With a least direct gap of only 0.86 eV in r²SCAN+rVV10, the Raman strengths are rough, and in our test a gap of 1.2 eV gave ZnO the wrong strongest line. They grow fast as a gap narrows, so any error in the gap shows in them, and a laser of 2.33 eV that is near the real gap, or above it, gives other strengths, by resonance.", "A separate calculation of its harmonic spectrum, by frozen waves, found no imaginary mode at its own wavevectors.", "The remaining notes are on the crystal's structure and ground state.", "The crystal's relaxation moved far from the starting structure.", "Another structure of this formula, one from our own calculations in space group P1, whose strongest bonds, judged by their lengths, form layers, lies 38 meV per atom below the crystal.", "At its size, the gap in r²SCAN+rVV10 is typically 20 to 40% too narrow, by our tests, and can be under half the real one."]}, "run_times": {"this_property": ["r²SCAN+rVV10 finite-difference Γ-point phonons with their ground state (10 atoms, 135 k-points): 2.5 min on 16 vCPUs (AMD EPYC).", "r²SCAN DFPT permittivity and Born charges with their ground state (10 atoms, 135 k-points, 600-point k-mesh for the density and further k-points of its own for the field's response): 2.6 min on 16 vCPUs (AMD EPYC).", "r²SCAN DFPT Raman tensors and χ⁽²⁾ with their ground state (10 atoms, 36 k-points, 972-point k-mesh for the density and further k-points of its own for the field's response): 34 min on 16 vCPUs (Intel Xeon).", "Together these used 10 vCPU-hours."]}}